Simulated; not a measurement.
{"step": "CH2CHCH2* → CH2CCH2* + H*", "face": "θ-CuAl₂(001)", "about": "Part of a network of reactions for the thermal atomic layer deposition of CuAl2 on itself. The slab was cut from the crystal at rev-vdW-DF2's lattice (a = 6.044, c = 4.870 Å), and is 7.1 Å thick, with its lowest 55% of atoms held and Al outermost. In rev-vdW-DF2 it had the lowest surface energy of 29 endings of 9 low-index faces that aren't polar, each in its smallest cell, at chemical potentials midway between those of the film's equilibria with its two neighbouring solids. In rev-vdW-DF2's tests of this slab with Cl, CO and an adatom, a finer k-mesh than the energies' moved an energy of adsorption by up to 0.07 eV (5.8%), a wider cell (where the site was the same) by 0.02 eV (1.8%), and more held layers by 0.10 eV (8.0%), where the percentages are of those energies' mean size. The film is taken to be this form of the crystal, though it may grow in another, or be amorphous.", "method": "Plane-wave PAW DFT in our DFT code. rev-vdW-DF2 made the structures and vibrations, from starts that learned potentials proposed, and r²SCAN+rVV10, optB88-vdW and RPBE are single points on those structures. optB88-vdW is close kin to rev-vdW-DF2, so their agreement shows little, and RPBE has no dispersion, so it binds large fragments too weakly. A star marks what is adsorbed. Each fragment is alone in its cell on a clean face, where a film that grows is crowded and rough. Energies are electronic, with no zero-point energy unless they say so. The slab is Al64Cu24, with its lowest 48 atoms held, in a cell of 1.46 nm² by 22.5 Å, with a dipole correction. Its k-mesh is 3×3 for structures and 3×3 for energies, which are extrapolated from a Gaussian smearing of 0.2 eV. Each energy had a search for lower electronic states. rev-vdW-DF2's also tested for a magnet, and the other methods have spin only where it found one. Wavenumbers are with the slab held still, so by the reduced mass the stretch of a bond to one of its atoms is too low, by up to about half where that atom is much the lighter. Reactants and products are each at their lowest found, and apart, from runs that aren't among those timed here. Atoms count as bonded within 1.22 times the sum of their covalent radii plus 0.1 Å, and hollows of different stacking aren't told apart.", "search": "The learned potential PET-MAD began 18 scans and 40 guesses with the bonds half made, and refined the lowest, which it also tried at 24 other places. Another learned potential climbed from 32 copies of the lowest tops. DFT tried 3 of the lowest paths, and a lower one may exist. Moves between sites and conformers are taken to be faster than the step. One calculator jumped between all these structures, which is the likely cause of any warning on its trajectory's energy.", "known_errors": ["Against 15 barriers of small molecules on Ru, Rh, Ir and NiAl, derived from measurements (three are those of functionals that match molecular beams, one of them RPBE), the mean absolute error was 0.41 eV (46% of the mean size) in rev-vdW-DF2, 0.50 (55%) in r²SCAN+rVV10, 0.35 (39%) in optB88-vdW and 0.16 (18%) in RPBE. On average rev-vdW-DF2 put the 7 from the gas 0.56 eV (77%) too low, the 5 splittings on the surface 0.29 eV (31%) too low and the 3 recombinations 0.28 eV (22%) too high. In rev-vdW-DF2, 29 differences between them of over 0.2 eV (0.87 on average) were 58% off, and 86% had the right sign. So rev-vdW-DF2 missed our pass mark (0.2 eV and 25%, with differences under 50% off and 85% right in sign). RPBE met it. Trends between faces are barely tested. No measured case had a halogen, a precursor or a large ligand, or was on Mo or a silicide.", "A random 162 steps were searched again on PET-MAD alone, about three times as hard and from another seed. In rev-vdW-DF2 its top was over 0.1 eV lower (about 14% of a typical barrier) in 24, and that much higher in 11. Only 10 of the lower ones were converged saddles that lead to the products, and those were at most 0.5 eV lower.", "As a test of the program alone, VASP made r²SCAN+rVV10 single points on the same structures for 1099 steps of smaller fragments without spin. Its barriers differed from our DFT code's by a mean 0.004 eV (0.6% of their mean size), and by at most 0.03."], "outcome": "The top is a saddle that was converged on DFT's forces, with a negative curvature along its mode. DFT relaxations from its two sides gave the structures before and after it. Those could stop at 0.05 eV/Å, so either may be a shelf and no true minimum.", "top_above_the_reactants_eV": {"rev-vdW-DF2": 1.34, "r²SCAN+rVV10": 1.36, "optB88-vdW": 1.39, "RPBE": 1.46, "range": "0.12 eV, 9% of their mean size (0.05 eV without RPBE)"}, "reaction_energy_eV": {"rev-vdW-DF2": 0.39, "r²SCAN+rVV10": 0.4, "optB88-vdW": 0.37, "RPBE": 0.4, "range": "0.03 eV, 8% of their mean size (0.03 eV without RPBE)", "signs": "agree"}, "rates": {"about": "By transition-state theory, at kT/h over the highest in free energy of the top and the two sides, with no tunnelling, diffusion or count of equivalent paths. Where two fragments meet, a constant is per site, and is to be multiplied by both coverages. The adsorbate's atoms vibrate harmonically on a rigid slab, with imaginary modes and those under 50 cm⁻¹ raised to that, which understates the entropy of what is loosely bound.", "°C": [200, 300, 400], "forward": {"rev-vdW-DF2_zero_point_change_to_the_top_eV": -0.16, "rev-vdW-DF2_prefactor_over_the_top_at_300_°C_per_s": "9.5e+12", "log10_rate_constant_per_s": {"rev-vdW-DF2": [0.3, 2.6, 4.2], "r²SCAN+rVV10": [0.1, 2.4, 4.1], "optB88-vdW": [-0.2, 2.2, 3.9], "RPBE": [-0.9, 1.6, 3.4], "range": [1.2, 1.0, 0.8], "range_without_RPBE": [0.5, 0.4, 0.3]}}, "backward": {"rev-vdW-DF2_zero_point_change_to_the_top_eV": -0.03, "rev-vdW-DF2_prefactor_over_the_top_at_300_°C_per_s": "3.9e+12", "log10_rate_constant_per_s": {"rev-vdW-DF2": [2.8, 4.5, 5.7], "r²SCAN+rVV10": [2.6, 4.4, 5.6], "optB88-vdW": [2.0, 3.9, 5.2], "RPBE": [1.7, 3.6, 5.0], "range": [1.1, 0.9, 0.7], "range_without_RPBE": [0.8, 0.6, 0.5]}}}, "in_rev-vdW-DF2": {"apart": {"CH2CHCH2*": "C to 1 Al (×3)", "CH2CCH2*": "C to 1 Al (×3)", "H*": "H to 1 Al"}, "along_the_path": {"before": {"eV_against_the_top_on_the_structures_mesh": -0.38, "parting_C4–H5_Å": 1.15, "bonded": "C to 1 Al (×3)"}, "top": {"eV_against_the_top_on_the_structures_mesh": 0.0, "parting_C4–H5_Å": 1.62, "bonded": "C to 1 Al (×3); H to 2 Al"}, "after": {"eV_against_the_top_on_the_structures_mesh": -0.67, "parting_C4–H5_Å": 3.22, "bonded": "C to 1 Al (×3); H to 2 Al"}}, "at_the_top": {"bonds_to_the_slab_Å": {"C1–Al(s)": [2.03], "C4–Al(s)": [2.0], "H5–Al(s)": [1.9, 1.92], "C6–Al(s)": [2.04]}, "own_bonds_Å": {"C1–H2": 1.1, "C1–H3": 1.1, "C1–C4": 1.48, "C4–C6": 1.47, "C6–H7": 1.1, "C6–H8": 1.1}, "bader_charge_e": -2.25, "bader_charges_e": {"C1": -0.57, "H2": -0.01, "H3": 0.02, "C4": -0.61, "H5": -0.53, "C6": -0.57, "H7": 0.01, "H8": 0.0}, "work_function_eV": {"clean": 4.06, "with_it": 4.02}, "largest_move_of_a_slab_atom_Å": 0.64, "wavenumbers_cm-1": "751i 145 235 244 365 408 483 550 609 649 821 874 936 955 1005 1154 1158 1169 1387 1406 2929 2936 2993 3019", "structure_Å": "C1 0.00 0.00 2.09; H2 0.64 0.90 2.17; H3 0.05 -0.60 3.01; C4 -1.38 0.23 1.60; H5 -1.14 -0.05 0.02; C6 -2.37 -0.79 1.98; H7 -3.33 -0.37 2.31; H8 -2.00 -1.52 2.72; Al(s) 0.53 -0.93 0.36; Al(s) -2.04 1.59 0.30; Al(s) -2.87 -1.73 0.24"}}, "run_times": ["a search for a fragment's poses with the learned potential PET-MAD (96 atoms): 566 s on 16 vCPUs (AMD EPYC).", "a search for a step's saddles with the learned potential PET-MAD (96 atoms): 873 s on 16 vCPUs (AMD EPYC).", "rev-vdW-DF2 search for a saddle and its ends in our DFT code, with the learned potential PET-MAD choosing the steps (96 atoms): 860 s on 16 vCPUs (AMD EPYC).", "rev-vdW-DF2 relaxation of a slab in our DFT code (88 atoms): 45 s on 16 vCPUs (AMD EPYC).", "rev-vdW-DF2 single point on a slab in our DFT code, with a search for lower electronic states, 3 runs (88 to 96 atoms): 23 to 246 s each on 16 vCPUs (AMD EPYC).", "r²SCAN+rVV10 single point on a slab in our DFT code, with a search for lower electronic states, 2 runs (88 to 96 atoms): 96 to 123 s each on 16 vCPUs (AMD EPYC).", "optB88-vdW single point on a slab in our DFT code, with a search for lower electronic states, 2 runs (88 to 96 atoms): 29 to 39 s each on 16 vCPUs (AMD EPYC).", "RPBE single point on a slab in our DFT code, with a search for lower electronic states, 2 runs (88 to 96 atoms): 28 to 30 s each on 16 vCPUs (AMD EPYC).", "searches for saddles and their ends with a learned potential, and not DFT (96 atoms): 27 s on one shared H100.", "rev-vdW-DF2 force constants of an adsorbate by finite differences in our DFT code, 2 runs (96 atoms): 484 to 825 s each on 16 vCPUs (AMD EPYC)."]}